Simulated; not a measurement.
{"formula": "AgAl4", "space_group": "I4/m", "property": "relaxed structure and formation energy", "method": {"name": "r²SCAN", "program": "dft", "known_error": "On alloys and other crystals with few anions or none in our tests, it missed measured formation enthalpies by 0.05 eV per atom and volumes by 1.5% on average. Its competing phases and elements may have used any of our builds. Put on one zero, their energies agreed within 0.13 meV per atom in nine of ten, but about one magnetic run in fifty ended in another state."}, "notes": ["A learned potential took the relaxation's first steps, and DFT finished it. No distortion of lower symmetry was looked for, except any that an order of spins or orbitals brings, so the crystal may be unstable against one.", "The hull is built from a list of measured and predicted phases of these elements, in the same method. Most of those were relaxed by a learned potential and then loosely by DFT, which in a few left the potential's cell as it was.", "In our tests the cohesive energies of 22 transition metals missed by 0.4 eV per atom on average, and a compound carries its elements' errors in proportion.", "The states at the Fermi level are averaged over about 0.1 eV.", "The formation energy is relative to fcc Ag and fcc Al."], "caution": "Some of these results are doubtful; see the notes after them.", "structure": {"cell": {"a": 6.377, "c": 4.028}, "sites": [["Ag", "2a", 0, 0, 0], ["Al", "8h", 0.1967, 0.3966, 0]], "relaxed_in": "r²SCAN", "before_relaxation": {"source": "a calculated one from the Alexandria database", "space_group": "I4/m", "cell": {"a": 6.33, "c": 4.221}, "sites": [["Ag", "2a", 0, 0, 0], ["Al", "8h", 0.196, 0.3964, 0]]}}, "values": {"formation_energy_eV_per_atom": 0.049, "energy_above_hull_meV_per_atom": 66, "cohesive_energy_eV_per_atom": 3.4, "band_gap_eV": 0.0, "states_at_fermi_level_per_eV_per_atom": 0.32, "unenhanced_sommerfeld_coefficient_mJ_per_K2_per_mol_of_atoms": 0.76, "density_g_per_cm3": 4.38, "volume_Å3_per_atom": 16.38, "magnetic_order": "none", "dimensions_of_bonding": 3, "is_polar": false, "nearest_neighbours_Å": {"Ag–Al": 2.82}, "neighbours": {"Ag": "12 Al (4 at 2.82 and 8 at 2.87 Å) [cuboctahedron]", "Al": "3 Ag (1 at 2.82 and 2 at 2.87 Å) and 9 Al (3 at 2.83, 4 at 2.84 and 2 at 2.89 Å) [cuboctahedron]"}, "lowest_mixture_of_other_formulas": [{"formula": "Al", "share_of_atoms": 0.6}, {"formula": "AgAl", "space_group": "Pmmn", "share_of_atoms": 0.4, "formation_energy_eV_per_atom": -0.043, "structure_is_from": "Alexandria"}], "energy_above_that_mixture_meV_per_atom": 66}, "notes_on_the_results": {"notes": ["Another structure of this formula, one from Alexandria in space group R-3m, lies 56 meV per atom below the crystal. That structure has a formation energy of −0.007 eV per atom and 16.2 Å³ per atom, and is listed with 5 atoms in its primitive cell. On its own mesh of k-points, that structure's gap is zero in r²SCAN.", "No moments survive from a start with parallel spins."]}, "run_times": {"relaxation_and_ground_state": ["The learned potential PET-MAD, first guess at the structure, which DFT may not use (5 atoms): 11 s on 4 vCPUs (AMD EPYC).", "r²SCAN single point, 4 runs (5 atoms): from 4 s (384 k-points, light settings) to 20 s (1,215 k-points) on 4 vCPUs (Intel Xeon), summing to 36 s.", "r²SCAN relaxation (5 atoms, 500 k-points, 8 steps): 20 s on 4 vCPUs (Intel Xeon).", "r²SCAN relaxation (5 atoms, 1,215 k-points, 5 steps): 12 s on 16 vCPUs (Intel Xeon).", "r²SCAN single point with band energies (5 atoms, 648 k-points, bands at 366 k-points): 8 s on 4 vCPUs (Intel Xeon).", "Together these used 8.2 vCPU-minutes."]}}